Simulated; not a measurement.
{"formula": "LaPdCuP2", "space_group": "I-4m2", "property": "band gap", "method": {"name": "HSE06, without phonons or spin–orbit coupling", "program": "dft", "known_error": "In our tests HSE06 closed several narrow gaps, of up to 0.3 eV, and an optical one of 0.75 eV. A zero can also be false where the real crystal has a lower symmetry."}, "values": {"band_gap_eV": 0.0}, "structure": {"cell": {"a": 4.152, "c": 9.921}, "sites": [["La", "2a", 0, 0, 0], ["Pd", "2c", 0, 0.5, 0.25], ["Cu", "2d", 0, 0.5, 0.75], ["P", "4e", 0, 0, 0.3833]], "relaxed_in": "r²SCAN", "starting_structure": "a calculated one from the Alexandria database"}, "ground_state": {"method": "r²SCAN", "program": "dft", "energy_above_hull_meV_per_atom": 42, "band_gap_eV": 0.0, "magnetic_order": "none"}, "run_times": {"this_property": ["HSE06 single point with band energies (5 atoms, 243 k-points, bands at 6 k-points): 16 s on 16 vCPUs (AMD EPYC)."]}}